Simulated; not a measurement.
{"material": "amorphous B₀.₅Si₀.₅O₀.₇N₀.₇ on 4H-SiC", "family": "amorphous insulators on GaN and silicon carbide", "design": {"channel": "4H-SiC", "host": "B", "guest": "Si", "share": 0.5, "nitrogen": 0.5}, "what": "one periodic stack of amorphous B₀.₅Si₀.₅O₀.₇N₀.₇ and 4H-SiC(0001), with two interfaces", "formula": "B27C120H24N43O42Si147", "method": "Quenched from the melt with the learned potential PET-MAD, and partly relaxed in r²SCAN with the channel's inner planes held. The barriers use this stack's line-up, HSE06 edges for the channel, and dielectric-dependent PBE0 edges for the vibrating glass. The channel is two mirrored halves, whose backs are capped with hydrogen and face each other across a gap.", "check_against_measurements": {"summary": "Barriers for holes were compared with 18 photoemission values from three groups, mostly of simple oxides on GaN. A change of insulator within one group's values was 0.63 eV off, against 1.03 eV for predicting no change, but among the metal oxides alone it was hardly better than predicting no change. Barriers for electrons failed the same check (1.6 eV off, no better than no change), and oxynitrides, the interface's own dipole and the other properties are unchecked.", "properties": {"barrier for holes": {"bar": "missed, with an error in a change of 0.63 eV, where 0.5 was allowed and predicting no change gives 1.03", "least_change_taken_as_resolved": "0.65 eV"}}, "failed": {"barrier for electrons": "an error in a change of 1.63 eV, against a bar of 0.50 and 1.60 for predicting no change"}}, "known_limit": "Against 12 measured cases on GaN and SiC, ten of this method's conduction edges were within about 0.8 eV, as often high as low. MgO's was about 3 eV too low, and that of an oxide of Al and Ti 1.5 eV too high. So a change in the barrier for electrons between insulators was no better than predicting none.", "caveats": ["By our own rule, a cell is partly crystallised if its cations' strongest Bragg peak is over half a perfect crystal's. Glassy ones have 0.15 to 0.4 of it, and some lie between.", "The hybrid's gaps of these glasses can miss those of real films by about 2 eV either way. Silica's is 9.9 eV against a measured 8.9 (Afanas'ev and Stesmans, 2000), and MgO's barriers on GaN are 2.3 eV for holes and 0.1 for electrons, against a measured 1.2 and 2.8 (Supardan and colleagues, 2019)."], "against_photoemission": "This very pair wasn't compared. In the check's SiO₂ on 4H-SiC, the insulator's conduction edge over the channel's valence edge is 0.13 eV above one group's measured value, and the barrier for holes is 0.88 eV above one group's measured value. Nitrogen moves the valence edge, and this design may miss by another amount.", "quench_ps": 13.8, "partly_crystallised": false, "strongest_bragg_peak_of_the_cations": 0.231, "barriers_ev": {"electrons": 2.534, "holes": 1.043}, "r2scan_gap_at_one_k_point_ev": 1.038, "largest_force_left_ev_angstrom": 0.034, "structure_from_learned_potential": {"lattice_angstrom": [[9.228, 5.328, 0.0], [-9.228, 5.328, 0.0], [0.0, 0.0, 45.763]], "sites_fractional": [["Si", 0.9972, 0.5057, 0.6005], ["Si", 0.1806, 0.8377, 0.6033], ["Si", 0.0042, 0.0028, 0.5974], ["Si", 0.1627, 0.3338, 0.5973], ["Si", 0.3395, 0.6653, 0.6006], ["Si", 0.3308, 0.1713, 0.5978], ["Si", 0.5027, 0.5042, 0.5987], ["Si", 0.6766, 0.8378, 0.5994], ["Si", 0.503, 0.0072, 0.5976], ["Si", 0.656, 0.3321, 0.5972], ["Si", 0.8316, 0.6625, 0.5994], ["Si", 0.8295, 0.1726, 0.5969], ["C", 0.1708, 0.6692, 0.5877], ["C", 0.3332, 0.0027, 0.5858], ["C", 0.166, 0.1685, 0.5837], ["C", 0.3342, 0.5001, 0.5852], ["C", 0.5048, 0.8366, 0.5867], ["C", 0.4961, 0.3367, 0.5837], ["C", 0.6701, 0.6698, 0.5848], ["C", 0.8364, 0.0055, 0.5849], ["C", 0.6641, 0.17, 0.5832], ["C", 0.8294, 0.4984, 0.5856], ["C", 0.0044, 0.8312, 0.5873], ["C", 0.9991, 0.3403, 0.5847], ["Si", 0.1674, 0.6673, 0.545], ["Si", 0.3322, 0.9996, 0.5441], ["Si", 0.1666, 0.167, 0.5431], ["Si", 0.3336, 0.5001, 0.5439], ["Si", 0.501, 0.8335, 0.5445], ["Si", 0.4992, 0.3341, 0.5431], ["Si", 0.6674, 0.6673, 0.5438], ["Si", 0.8336, 0.0007, 0.5437], ["Si", 0.666, 0.1672, 0.5428], ["Si", 0.8328, 0.4998, 0.544], ["Si", 0.0014, 0.8324, 0.5447], ["Si", 0.9999, 0.3352, 0.5436], ["C", 0.1667, 0.5, 0.5302], ["C", 0.3333, 0.8333, 0.5302], ["C", 0.1667, 1.0, 0.5302], ["C", 0.3333, 0.3333, 0.5302], ["C", 0.5, 0.6667, 0.5302], ["C", 0.5, 0.1667, 0.5302], ["C", 0.6667, 0.5, 0.5302], ["C", 0.8333, 0.8333, 0.5302], ["C", 0.6667, 1.0, 0.5302], ["C", 0.8333, 0.3333, 0.5302], ["C", 0.0, 0.6667, 0.5302], ["C", 0.0, 0.1667, 0.5302], ["Si", 0.1667, 0.5, 0.4888], ["Si", 0.3333, 0.8333, 0.4888], ["Si", 0.1667, 1.0, 0.4888], ["Si", 0.3333, 0.3333, 0.4888], ["Si", 0.5, 0.6667, 0.4888], ["Si", 0.5, 0.1667, 0.4888], ["Si", 0.6667, 0.5, 0.4888], ["Si", 0.8333, 0.8333, 0.4888], ["Si", 0.6667, 1.0, 0.4888], ["Si", 0.8333, 0.3333, 0.4888], ["Si", 0.0, 0.6667, 0.4888], ["Si", 0.0, 0.1667, 0.4888], ["C", 0.1667, 0.6667, 0.475], ["C", 0.3333, 0.0, 0.475], ["C", 0.1667, 0.1667, 0.475], ["C", 0.3333, 0.5, 0.475], ["C", 0.5, 0.8333, 0.475], ["C", 0.5, 0.3333, 0.475], ["C", 0.6667, 0.6667, 0.475], ["C", 0.8333, 0.0, 0.475], ["C", 0.6667, 0.1667, 0.475], ["C", 0.8333, 0.5, 0.475], ["C", 0.0, 0.8333, 0.475], ["C", 0.0, 0.3333, 0.475], ["Si", 0.1667, 0.6667, 0.4338], ["Si", 0.3333, 0.0, 0.4338], ["Si", 0.1667, 0.1667, 0.4338], ["Si", 0.3333, 0.5, 0.4338], ["Si", 0.5, 0.8333, 0.4338], ["Si", 0.5, 0.3333, 0.4338], ["Si", 0.6667, 0.6667, 0.4338], ["Si", 0.8333, 0.0, 0.4338], ["Si", 0.6667, 0.1667, 0.4338], ["Si", 0.8333, 0.5, 0.4338], ["Si", 0.0, 0.8333, 0.4338], ["Si", 0.0, 0.3333, 0.4338], ["C", 1.0, 0.5, 0.4201], ["C", 0.1667, 0.8333, 0.4201], ["C", 0.0, 0.0, 0.4201], ["C", 0.1667, 0.3333, 0.4201], ["C", 0.3333, 0.6667, 0.4201], ["C", 0.3333, 0.1667, 0.4201], ["C", 0.5, 0.5, 0.4201], ["C", 0.6667, 0.8333, 0.4201], ["C", 0.5, 1.0, 0.4201], ["C", 0.6667, 0.3333, 0.4201], ["C", 0.8333, 0.6667, 0.4201], ["C", 0.8333, 0.1667, 0.4201], ["Si", 1.0, 0.5, 0.3787], ["Si", 0.1667, 0.8333, 0.3787], ["Si", 0.0, 0.0, 0.3787], ["Si", 0.1667, 0.3333, 0.3787], ["Si", 0.3333, 0.6667, 0.3787], ["Si", 0.3333, 0.1667, 0.3787], ["Si", 0.5, 0.5, 0.3787], ["Si", 0.6667, 0.8333, 0.3787], ["Si", 0.5, 1.0, 0.3787], ["Si", 0.6667, 0.3333, 0.3787], ["Si", 0.8333, 0.6667, 0.3787], ["Si", 0.8333, 0.1667, 0.3787], ["C", 0.1667, 0.6667, 0.365], ["C", 0.3333, 0.0, 0.365], ["C", 0.1667, 0.1667, 0.365], ["C", 0.3333, 0.5, 0.365], ["C", 0.5, 0.8333, 0.365], ["C", 0.5, 0.3333, 0.365], ["C", 0.6667, 0.6667, 0.365], ["C", 0.8333, 0.0, 0.365], ["C", 0.6667, 0.1667, 0.365], ["C", 0.8333, 0.5, 0.365], ["C", 0.0, 0.8333, 0.365], ["C", 0.0, 0.3333, 0.365], ["H", 0.1667, 0.6667, 0.3416], ["H", 0.3333, 0.0, 0.3416], ["H", 0.1667, 0.1667, 0.3416], ["H", 0.3333, 0.5, 0.3416], ["H", 0.5, 0.8333, 0.3416], ["H", 0.5, 0.3333, 0.3416], ["H", 0.6667, 0.6667, 0.3416], ["H", 0.8333, 0.0, 0.3416], ["H", 0.6667, 0.1667, 0.3416], ["H", 0.8333, 0.5, 0.3416], ["H", 0.0, 0.8333, 0.3416], ["H", 0.0, 0.3333, 0.3416], ["Si", 0.9888, 0.4948, 0.9978], ["Si", 0.157, 0.8198, 0.9966], ["Si", 0.0121, 0.9993, 0.9983], ["Si", 0.164, 0.3418, 0.9997], ["Si", 0.3356, 0.6716, 0.0006], ["Si", 0.3341, 0.175, 0.9998], ["Si", 0.4968, 0.5072, 0.9974], ["Si", 0.6633, 0.8386, 0.0018], ["Si", 0.4956, 0.0026, 0.0028], ["Si", 0.6554, 0.3334, 0.0003], ["Si", 0.8282, 0.6674, 0.007], ["Si", 0.8312, 0.1682, 0.0018], ["C", 0.1602, 0.6602, 0.0118], ["C", 0.3232, 0.9979, 0.0122], ["C", 0.1659, 0.1719, 0.0124], ["C", 0.332, 0.5037, 0.0137], ["C", 0.4982, 0.8366, 0.0162], ["C", 0.497, 0.3391, 0.0141], ["C", 0.6639, 0.6706, 0.014], ["C", 0.8403, 0.0023, 0.012], ["C", 0.6642, 0.1697, 0.0146], ["C", 0.827, 0.4987, 0.0134], ["C", 0.9996, 0.831, 0.0137], ["C", 0.9955, 0.3355, 0.014], ["Si", 0.1655, 0.6654, 0.0542], ["Si", 0.3306, 0.999, 0.0544], ["Si", 0.1665, 0.1679, 0.0545], ["Si", 0.3332, 0.5004, 0.0548], ["Si", 0.4995, 0.8336, 0.0561], ["Si", 0.4992, 0.3342, 0.055], ["Si", 0.6655, 0.6668, 0.0557], ["Si", 0.8356, 0.001, 0.0546], ["Si", 0.6661, 0.1673, 0.0556], ["Si", 0.8325, 0.4991, 0.0556], ["Si", 0.0008, 0.8336, 0.0556], ["Si", 0.9999, 0.3345, 0.0552], ["C", 0.1667, 0.5, 0.0687], ["C", 0.3333, 0.8333, 0.0687], ["C", 0.1667, 1.0, 0.0687], ["C", 0.3333, 0.3333, 0.0687], ["C", 0.5, 0.6667, 0.0687], ["C", 0.5, 0.1667, 0.0687], ["C", 0.6667, 0.5, 0.0687], ["C", 0.8333, 0.8333, 0.0687], ["C", 0.6667, 1.0, 0.0687], ["C", 0.8333, 0.3333, 0.0687], ["C", 0.0, 0.6667, 0.0687], ["C", 0.0, 0.1667, 0.0687], ["Si", 0.1667, 0.5, 0.11], ["Si", 0.3333, 0.8333, 0.11], ["Si", 0.1667, 1.0, 0.11], ["Si", 0.3333, 0.3333, 0.11], ["Si", 0.5, 0.6667, 0.11], ["Si", 0.5, 0.1667, 0.11], ["Si", 0.6667, 0.5, 0.11], ["Si", 0.8333, 0.8333, 0.11], ["Si", 0.6667, 1.0, 0.11], ["Si", 0.8333, 0.3333, 0.11], ["Si", 0.0, 0.6667, 0.11], ["Si", 0.0, 0.1667, 0.11], ["C", 0.1667, 0.6667, 0.1238], ["C", 0.3333, 0.0, 0.1238], ["C", 0.1667, 0.1667, 0.1238], ["C", 0.3333, 0.5, 0.1238], ["C", 0.5, 0.8333, 0.1238], ["C", 0.5, 0.3333, 0.1238], ["C", 0.6667, 0.6667, 0.1238], ["C", 0.8333, 0.0, 0.1238], ["C", 0.6667, 0.1667, 0.1238], ["C", 0.8333, 0.5, 0.1238], ["C", 0.0, 0.8333, 0.1238], ["C", 0.0, 0.3333, 0.1238], ["Si", 0.1667, 0.6667, 0.1651], ["Si", 0.3333, 0.0, 0.1651], ["Si", 0.1667, 0.1667, 0.1651], ["Si", 0.3333, 0.5, 0.1651], ["Si", 0.5, 0.8333, 0.1651], ["Si", 0.5, 0.3333, 0.1651], ["Si", 0.6667, 0.6667, 0.1651], ["Si", 0.8333, 0.0, 0.1651], ["Si", 0.6667, 0.1667, 0.1651], ["Si", 0.8333, 0.5, 0.1651], ["Si", 0.0, 0.8333, 0.1651], ["Si", 0.0, 0.3333, 0.1651], ["C", 1.0, 0.5, 0.1787], ["C", 0.1667, 0.8333, 0.1787], ["C", 0.0, 0.0, 0.1787], ["C", 0.1667, 0.3333, 0.1787], ["C", 0.3333, 0.6667, 0.1787], ["C", 0.3333, 0.1667, 0.1787], ["C", 0.5, 0.5, 0.1787], ["C", 0.6667, 0.8333, 0.1787], ["C", 0.5, 1.0, 0.1787], ["C", 0.6667, 0.3333, 0.1787], ["C", 0.8333, 0.6667, 0.1787], ["C", 0.8333, 0.1667, 0.1787], ["Si", 1.0, 0.5, 0.2201], ["Si", 0.1667, 0.8333, 0.2201], ["Si", 0.0, 0.0, 0.2201], ["Si", 0.1667, 0.3333, 0.2201], ["Si", 0.3333, 0.6667, 0.2201], ["Si", 0.3333, 0.1667, 0.2201], ["Si", 0.5, 0.5, 0.2201], ["Si", 0.6667, 0.8333, 0.2201], ["Si", 0.5, 1.0, 0.2201], ["Si", 0.6667, 0.3333, 0.2201], ["Si", 0.8333, 0.6667, 0.2201], ["Si", 0.8333, 0.1667, 0.2201], ["C", 0.1667, 0.6667, 0.2339], ["C", 0.3333, 0.0, 0.2339], ["C", 0.1667, 0.1667, 0.2339], ["C", 0.3333, 0.5, 0.2339], ["C", 0.5, 0.8333, 0.2339], ["C", 0.5, 0.3333, 0.2339], ["C", 0.6667, 0.6667, 0.2339], ["C", 0.8333, 0.0, 0.2339], ["C", 0.6667, 0.1667, 0.2339], ["C", 0.8333, 0.5, 0.2339], ["C", 0.0, 0.8333, 0.2339], ["C", 0.0, 0.3333, 0.2339], ["H", 0.1667, 0.6667, 0.2572], ["H", 0.3333, 0.0, 0.2572], ["H", 0.1667, 0.1667, 0.2572], ["H", 0.3333, 0.5, 0.2572], ["H", 0.5, 0.8333, 0.2572], ["H", 0.5, 0.3333, 0.2572], ["H", 0.6667, 0.6667, 0.2572], ["H", 0.8333, 0.0, 0.2572], ["H", 0.6667, 0.1667, 0.2572], ["H", 0.8333, 0.5, 0.2572], ["H", 0.0, 0.8333, 0.2572], ["H", 0.0, 0.3333, 0.2572], ["N", 0.9934, 0.6347, 0.9043], ["Si", 0.317, 0.3012, 0.7615], ["N", 0.2052, 0.9595, 0.7676], ["O", 0.1468, 0.1707, 0.888], ["O", 0.8221, 0.0074, 0.9294], ["O", 0.1597, 0.1707, 0.6845], ["O", 0.2524, 0.5344, 0.821], ["B", 0.7549, 0.8028, 0.7342], ["N", 0.2287, 0.3442, 0.7877], ["O", 0.6861, 0.2084, 0.6847], ["Si", 0.4966, 0.8581, 0.9527], ["Si", 0.7906, 0.3164, 0.9484], ["B", 0.7607, 0.8854, 0.9456], ["O", 0.9891, 0.373, 0.7702], ["O", 0.8078, 0.9414, 0.7435], ["N", 0.8168, 0.1993, 0.6337], ["B", 0.1797, 0.0182, 0.7397], ["Si", 0.9842, 0.3349, 0.6465], ["N", 0.1697, 0.5306, 0.9252], ["N", 0.4481, 0.4825, 0.8203], ["Si", 0.6397, 0.1091, 0.7921], ["B", 0.4593, 0.2655, 0.6491], ["B", 0.1815, 0.1143, 0.8656], ["Si", 0.6625, 0.1838, 0.6492], ["O", 0.7186, 0.8401, 0.6348], ["O", 0.8255, 0.191, 0.9658], ["O", 0.2977, 0.0859, 0.8751], ["B", 0.1622, 0.2175, 0.7122], ["N", 0.6603, 0.5337, 0.7672], ["B", 0.2117, 0.5314, 0.895], ["N", 0.6135, 0.314, 0.6351], ["N", 0.9815, 0.6214, 0.7612], ["N", 0.012, 0.7117, 0.6772], ["N", 0.2368, 0.8423, 0.6421], ["N", 0.5046, 0.8935, 0.9165], ["N", 0.5123, 0.0332, 0.6349], ["Si", 0.8641, 0.8453, 0.6487], ["B", 0.4513, 0.5904, 0.6504], ["Si", 0.0806, 0.7881, 0.7807], ["N", 0.5655, 0.6585, 0.91], ["B", 0.5669, 0.6385, 0.7008], ["Si", 0.637, 0.4895, 0.6606], ["B", 0.8527, 0.737, 0.845], ["O", 0.4942, 0.997, 0.9672], ["N", 0.1337, 0.4061, 0.8753], ["Si", 0.5645, 0.4739, 0.8393], ["Si", 0.7893, 0.9279, 0.8658], ["B", 0.3146, 0.4564, 0.8098], ["N", 0.0494, 0.5755, 0.8497], ["B", 0.1509, 0.7396, 0.667], ["B", 0.7216, 0.7429, 0.9119], ["N", 0.122, 0.7882, 0.9585], ["B", 0.0001, 0.9839, 0.8339], ["N", 0.4361, 0.244, 0.7718], ["N", 0.6464, 0.3251, 0.9621], ["N", 0.5181, 0.5192, 0.6366], ["O", 0.6455, 0.0412, 0.8235], ["Si", 0.1525, 0.1678, 0.6493], ["B", 0.9967, 0.6364, 0.8745], ["Si", 0.0337, 0.2337, 0.8884], ["B", 0.9122, 0.5885, 0.6577], ["O", 0.8062, 0.8226, 0.8891], ["N", 0.5051, 0.5341, 0.9624], ["O", 0.1477, 0.7659, 0.8104], ["O", 0.7865, 0.4758, 0.6763], ["N", 0.6097, 0.8761, 0.8645], ["Si", 0.5664, 0.0757, 0.9068], ["O", 0.1281, 0.9279, 0.7159], ["B", 0.5937, 0.9935, 0.8512], ["N", 0.1271, 0.3074, 0.6344], ["O", 0.2018, 0.6614, 0.6817], ["O", 0.4975, 0.4013, 0.9198], ["Si", 0.0653, 0.6162, 0.9346], ["N", 0.6016, 0.6929, 0.7317], ["B", 0.5149, 0.5308, 0.9327], ["O", 0.8884, 0.103, 0.8719], ["N", 0.9821, 0.4993, 0.6391], ["Si", 0.8403, 0.6581, 0.7612], ["Si", 0.4502, 0.148, 0.853], ["B", 0.116, 0.9141, 0.9473], ["O", 0.4351, 0.8875, 0.6767], ["O", 0.4213, 0.4524, 0.7443], ["O", 0.9244, 0.7827, 0.787], ["O", 0.1782, 0.976, 0.9203], ["O", 0.7375, 0.0878, 0.7685], ["O", 0.7215, 0.6059, 0.8452], ["Si", 0.9291, 0.4508, 0.7493], ["Si", 0.0468, 0.2854, 0.7899], ["O", 0.3314, 0.6517, 0.883], ["Si", 0.109, 0.4589, 0.8416], ["N", 0.6482, 0.8593, 0.9657], ["O", 0.1235, 0.3201, 0.7199], ["O", 0.6567, 0.5979, 0.6882], ["N", 0.3197, 0.189, 0.6357], ["B", 0.0279, 0.3459, 0.7047], ["N", 0.8581, 0.8778, 0.8363], ["N", 0.8284, 0.6561, 0.6385], ["O", 0.0578, 0.9847, 0.9638], ["O", 0.1562, 0.3652, 0.965], ["O", 0.9786, 0.2768, 0.679], ["N", 0.0145, 0.0013, 0.6352], ["O", 0.3797, 0.0847, 0.8217], ["N", 0.4552, 0.6268, 0.6821], ["O", 0.0034, 0.3085, 0.823], ["N", 0.7373, 0.3649, 0.7392], ["B", 0.8483, 0.1488, 0.9318], ["O", 0.8869, 0.8752, 0.6832], ["O", 0.6782, 0.2807, 0.7935], ["O", 0.3578, 0.7114, 0.9656], ["O", 0.7923, 0.7766, 0.9389], ["O", 0.3515, 0.2007, 0.9644], ["N", 0.2081, 0.1653, 0.737], ["N", 0.9992, 0.2567, 0.9234], ["O", 0.4781, 0.0154, 0.7785], ["B", 0.0641, 0.6977, 0.8345], ["Si", 0.3657, 0.0717, 0.7857], ["Si", 0.7803, 0.36, 0.7029], ["N", 0.9822, 0.741, 0.8533], ["B", 0.3908, 0.9261, 0.6512], ["B", 0.8362, 0.0452, 0.7639], ["Si", 0.6208, 0.3517, 0.7674], ["O", 0.9648, 0.116, 0.7787], ["N", 0.4499, 0.1336, 0.9182], ["B", 0.3043, 0.0603, 0.9072], ["Si", 0.3662, 0.7134, 0.6722], ["O", 0.4941, 0.3319, 0.6756], ["N", 0.856, 0.7491, 0.7304], ["Si", 0.4888, 0.2757, 0.9419], ["Si", 0.9735, 0.8086, 0.7019], ["O", 0.5409, 0.3249, 0.8538], ["N", 0.3706, 0.6535, 0.6371], ["N", 0.959, 0.4233, 0.7138], ["N", 0.9493, 0.4771, 0.9597], ["B", 0.5602, 0.5615, 0.7488], ["N", 0.1321, 0.0885, 0.8367], ["B", 0.1052, 0.3857, 0.9389], ["N", 0.7395, 0.1953, 0.9194], ["N", 0.5395, 0.0696, 0.8685], ["Si", 0.4975, 0.761, 0.893]]}, "structure_after_r2scan": {"lattice_angstrom": [[9.228, 5.328, 0.0], [-9.228, 5.328, 0.0], [0.0, 0.0, 45.763]], "sites_fractional": [["Si", 0.9991, 0.5029, 0.6006], ["Si", 0.1819, 0.8353, 0.6033], ["Si", 0.0048, 0.0003, 0.5975], ["Si", 0.164, 0.3307, 0.5974], ["Si", 0.3409, 0.663, 0.601], ["Si", 0.3322, 0.1689, 0.5977], ["Si", 0.5039, 0.502, 0.5988], ["Si", 0.6781, 0.8353, 0.5996], ["Si", 0.5042, 0.0053, 0.5976], ["Si", 0.658, 0.3304, 0.5972], ["Si", 0.8325, 0.6603, 0.5994], ["Si", 0.8303, 0.17, 0.5969], ["C", 0.1718, 0.6669, 0.5876], ["C", 0.3344, 0.0008, 0.5856], ["C", 0.167, 0.1661, 0.5836], ["C", 0.335, 0.4978, 0.5853], ["C", 0.5059, 0.8348, 0.587], ["C", 0.4976, 0.3348, 0.5837], ["C", 0.6706, 0.6675, 0.5847], ["C", 0.8372, 0.0036, 0.5849], ["C", 0.6651, 0.1681, 0.5831], ["C", 0.8313, 0.4966, 0.5856], ["C", 0.0048, 0.8292, 0.5872], ["C", 0.0003, 0.3377, 0.5846], ["Si", 0.1676, 0.6668, 0.5451], ["Si", 0.3324, 0.9992, 0.5441], ["Si", 0.1667, 0.1665, 0.5431], ["Si", 0.3337, 0.4996, 0.5441], ["Si", 0.5013, 0.8333, 0.5446], ["Si", 0.4993, 0.3338, 0.5432], ["Si", 0.6674, 0.6668, 0.5438], ["Si", 0.8337, 0.0005, 0.5437], ["Si", 0.6661, 0.1668, 0.5429], ["Si", 0.8329, 0.4994, 0.544], ["Si", 0.0015, 0.8319, 0.5447], ["Si", 0.0002, 0.3349, 0.5437], ["C", 0.1667, 0.5, 0.5302], ["C", 0.3333, 0.8333, 0.5302], ["C", 0.1667, 1.0, 0.5302], ["C", 0.3333, 0.3333, 0.5302], ["C", 0.5, 0.6667, 0.5302], ["C", 0.5, 0.1667, 0.5302], ["C", 0.6667, 0.5, 0.5302], ["C", 0.8333, 0.8333, 0.5302], ["C", 0.6667, 1.0, 0.5302], ["C", 0.8333, 0.3333, 0.5302], ["C", 0.0, 0.6667, 0.5302], ["C", 0.0, 0.1667, 0.5302], ["Si", 0.1667, 0.5, 0.4888], ["Si", 0.3333, 0.8333, 0.4888], ["Si", 0.1667, 1.0, 0.4888], ["Si", 0.3333, 0.3333, 0.4888], ["Si", 0.5, 0.6667, 0.4888], ["Si", 0.5, 0.1667, 0.4888], ["Si", 0.6667, 0.5, 0.4888], ["Si", 0.8333, 0.8333, 0.4888], ["Si", 0.6667, 1.0, 0.4888], ["Si", 0.8333, 0.3333, 0.4888], ["Si", 0.0, 0.6667, 0.4888], ["Si", 0.0, 0.1667, 0.4888], ["C", 0.1667, 0.6667, 0.475], ["C", 0.3333, 0.0, 0.475], ["C", 0.1667, 0.1667, 0.475], ["C", 0.3333, 0.5, 0.475], ["C", 0.5, 0.8333, 0.475], ["C", 0.5, 0.3333, 0.475], ["C", 0.6667, 0.6667, 0.475], ["C", 0.8333, 0.0, 0.475], ["C", 0.6667, 0.1667, 0.475], ["C", 0.8333, 0.5, 0.475], ["C", 0.0, 0.8333, 0.475], ["C", 0.0, 0.3333, 0.475], ["Si", 0.1667, 0.6667, 0.4338], ["Si", 0.3333, 0.0, 0.4338], ["Si", 0.1667, 0.1667, 0.4338], ["Si", 0.3333, 0.5, 0.4338], ["Si", 0.5, 0.8333, 0.4338], ["Si", 0.5, 0.3333, 0.4338], ["Si", 0.6667, 0.6667, 0.4338], ["Si", 0.8333, 0.0, 0.4338], ["Si", 0.6667, 0.1667, 0.4338], ["Si", 0.8333, 0.5, 0.4338], ["Si", 0.0, 0.8333, 0.4338], ["Si", 0.0, 0.3333, 0.4338], ["C", 1.0, 0.5, 0.4201], ["C", 0.1667, 0.8333, 0.4201], ["C", 0.0, 0.0, 0.4201], ["C", 0.1667, 0.3333, 0.4201], ["C", 0.3333, 0.6667, 0.4201], ["C", 0.3333, 0.1667, 0.4201], ["C", 0.5, 0.5, 0.4201], ["C", 0.6667, 0.8333, 0.4201], ["C", 0.5, 1.0, 0.4201], ["C", 0.6667, 0.3333, 0.4201], ["C", 0.8333, 0.6667, 0.4201], ["C", 0.8333, 0.1667, 0.4201], ["Si", 1.0, 0.5, 0.3787], ["Si", 0.1667, 0.8333, 0.3787], ["Si", 0.0, 0.0, 0.3787], ["Si", 0.1667, 0.3333, 0.3787], ["Si", 0.3333, 0.6667, 0.3787], ["Si", 0.3333, 0.1667, 0.3787], ["Si", 0.5, 0.5, 0.3787], ["Si", 0.6667, 0.8333, 0.3787], ["Si", 0.5, 1.0, 0.3787], ["Si", 0.6667, 0.3333, 0.3787], ["Si", 0.8333, 0.6667, 0.3787], ["Si", 0.8333, 0.1667, 0.3787], ["C", 0.1667, 0.6667, 0.365], ["C", 0.3333, 0.0, 0.365], ["C", 0.1667, 0.1667, 0.365], ["C", 0.3333, 0.5, 0.365], ["C", 0.5, 0.8333, 0.365], ["C", 0.5, 0.3333, 0.365], ["C", 0.6667, 0.6667, 0.365], ["C", 0.8333, 0.0, 0.365], ["C", 0.6667, 0.1667, 0.365], ["C", 0.8333, 0.5, 0.365], ["C", 0.0, 0.8333, 0.365], ["C", 0.0, 0.3333, 0.365], ["H", 0.1667, 0.6667, 0.3416], ["H", 0.3333, 0.0, 0.3416], ["H", 0.1667, 0.1667, 0.3416], ["H", 0.3333, 0.5, 0.3416], ["H", 0.5, 0.8333, 0.3416], ["H", 0.5, 0.3333, 0.3416], ["H", 0.6667, 0.6667, 0.3416], ["H", 0.8333, 0.0, 0.3416], ["H", 0.6667, 0.1667, 0.3416], ["H", 0.8333, 0.5, 0.3416], ["H", 0.0, 0.8333, 0.3416], ["H", 0.0, 0.3333, 0.3416], ["Si", 0.9903, 0.4919, 0.9976], ["Si", 0.1572, 0.8171, 0.9965], ["Si", 0.0123, 0.9968, 0.9981], ["Si", 0.163, 0.3374, 0.9994], ["Si", 0.3359, 0.6686, 0.0003], ["Si", 0.3347, 0.1715, 0.9995], ["Si", 0.4972, 0.5034, 0.9973], ["Si", 0.664, 0.8359, 0.0015], ["Si", 0.4961, 0.9998, 0.0025], ["Si", 0.656, 0.3291, 1.0], ["Si", 0.8287, 0.665, 0.0064], ["Si", 0.8313, 0.1662, 0.0023], ["C", 0.1614, 0.6582, 0.0119], ["C", 0.3242, 0.9958, 0.0122], ["C", 0.1668, 0.1694, 0.0124], ["C", 0.3316, 0.5004, 0.0133], ["C", 0.4984, 0.834, 0.016], ["C", 0.4976, 0.3358, 0.014], ["C", 0.6645, 0.6677, 0.0139], ["C", 0.8404, 0.0, 0.0122], ["C", 0.6635, 0.1664, 0.015], ["C", 0.8277, 0.4964, 0.013], ["C", 0.9996, 0.8285, 0.0137], ["C", 0.9967, 0.3334, 0.0144], ["Si", 0.1656, 0.6647, 0.0541], ["Si", 0.3308, 0.9986, 0.0542], ["Si", 0.1666, 0.1676, 0.0543], ["Si", 0.333, 0.4997, 0.0544], ["Si", 0.4996, 0.8333, 0.0559], ["Si", 0.4994, 0.3337, 0.0547], ["Si", 0.6657, 0.6664, 0.0555], ["Si", 0.8359, 0.0005, 0.0545], ["Si", 0.6655, 0.1666, 0.0555], ["Si", 0.8323, 0.4988, 0.0553], ["Si", 0.0005, 0.8331, 0.0554], ["Si", 0.0004, 0.3344, 0.0551], ["C", 0.1667, 0.5, 0.0687], ["C", 0.3333, 0.8333, 0.0687], ["C", 0.1667, 1.0, 0.0687], ["C", 0.3333, 0.3333, 0.0687], ["C", 0.5, 0.6667, 0.0687], ["C", 0.5, 0.1667, 0.0687], ["C", 0.6667, 0.5, 0.0687], ["C", 0.8333, 0.8333, 0.0687], ["C", 0.6667, 1.0, 0.0687], ["C", 0.8333, 0.3333, 0.0687], ["C", 0.0, 0.6667, 0.0687], ["C", 0.0, 0.1667, 0.0687], ["Si", 0.1667, 0.5, 0.11], ["Si", 0.3333, 0.8333, 0.11], ["Si", 0.1667, 1.0, 0.11], ["Si", 0.3333, 0.3333, 0.11], ["Si", 0.5, 0.6667, 0.11], ["Si", 0.5, 0.1667, 0.11], ["Si", 0.6667, 0.5, 0.11], ["Si", 0.8333, 0.8333, 0.11], ["Si", 0.6667, 1.0, 0.11], ["Si", 0.8333, 0.3333, 0.11], ["Si", 0.0, 0.6667, 0.11], ["Si", 0.0, 0.1667, 0.11], ["C", 0.1667, 0.6667, 0.1238], ["C", 0.3333, 0.0, 0.1238], ["C", 0.1667, 0.1667, 0.1238], ["C", 0.3333, 0.5, 0.1238], ["C", 0.5, 0.8333, 0.1238], ["C", 0.5, 0.3333, 0.1238], ["C", 0.6667, 0.6667, 0.1238], ["C", 0.8333, 0.0, 0.1238], ["C", 0.6667, 0.1667, 0.1238], ["C", 0.8333, 0.5, 0.1238], ["C", 0.0, 0.8333, 0.1238], ["C", 0.0, 0.3333, 0.1238], ["Si", 0.1667, 0.6667, 0.1651], ["Si", 0.3333, 0.0, 0.1651], ["Si", 0.1667, 0.1667, 0.1651], ["Si", 0.3333, 0.5, 0.1651], ["Si", 0.5, 0.8333, 0.1651], ["Si", 0.5, 0.3333, 0.1651], ["Si", 0.6667, 0.6667, 0.1651], ["Si", 0.8333, 0.0, 0.1651], ["Si", 0.6667, 0.1667, 0.1651], ["Si", 0.8333, 0.5, 0.1651], ["Si", 0.0, 0.8333, 0.1651], ["Si", 0.0, 0.3333, 0.1651], ["C", 1.0, 0.5, 0.1787], ["C", 0.1667, 0.8333, 0.1787], ["C", 0.0, 0.0, 0.1787], ["C", 0.1667, 0.3333, 0.1787], ["C", 0.3333, 0.6667, 0.1787], ["C", 0.3333, 0.1667, 0.1787], ["C", 0.5, 0.5, 0.1787], ["C", 0.6667, 0.8333, 0.1787], ["C", 0.5, 1.0, 0.1787], ["C", 0.6667, 0.3333, 0.1787], ["C", 0.8333, 0.6667, 0.1787], ["C", 0.8333, 0.1667, 0.1787], ["Si", 1.0, 0.5, 0.2201], ["Si", 0.1667, 0.8333, 0.2201], ["Si", 0.0, 0.0, 0.2201], ["Si", 0.1667, 0.3333, 0.2201], ["Si", 0.3333, 0.6667, 0.2201], ["Si", 0.3333, 0.1667, 0.2201], ["Si", 0.5, 0.5, 0.2201], ["Si", 0.6667, 0.8333, 0.2201], ["Si", 0.5, 1.0, 0.2201], ["Si", 0.6667, 0.3333, 0.2201], ["Si", 0.8333, 0.6667, 0.2201], ["Si", 0.8333, 0.1667, 0.2201], ["C", 0.1667, 0.6667, 0.2339], ["C", 0.3333, 0.0, 0.2339], ["C", 0.1667, 0.1667, 0.2339], ["C", 0.3333, 0.5, 0.2339], ["C", 0.5, 0.8333, 0.2339], ["C", 0.5, 0.3333, 0.2339], ["C", 0.6667, 0.6667, 0.2339], ["C", 0.8333, 0.0, 0.2339], ["C", 0.6667, 0.1667, 0.2339], ["C", 0.8333, 0.5, 0.2339], ["C", 0.0, 0.8333, 0.2339], ["C", 0.0, 0.3333, 0.2339], ["H", 0.1667, 0.6667, 0.2572], ["H", 0.3333, 0.0, 0.2572], ["H", 0.1667, 0.1667, 0.2572], ["H", 0.3333, 0.5, 0.2572], ["H", 0.5, 0.8333, 0.2572], ["H", 0.5, 0.3333, 0.2572], ["H", 0.6667, 0.6667, 0.2572], ["H", 0.8333, 0.0, 0.2572], ["H", 0.6667, 0.1667, 0.2572], ["H", 0.8333, 0.5, 0.2572], ["H", 0.0, 0.8333, 0.2572], ["H", 0.0, 0.3333, 0.2572], ["N", 0.9925, 0.6231, 0.9038], ["Si", 0.3261, 0.2912, 0.7609], ["N", 0.2144, 0.9493, 0.7667], ["O", 0.156, 0.1574, 0.8866], ["O", 0.8164, 0.9966, 0.9271], ["O", 0.1631, 0.1603, 0.6842], ["O", 0.2681, 0.5261, 0.8207], ["B", 0.7621, 0.794, 0.7341], ["N", 0.238, 0.3351, 0.7868], ["O", 0.6886, 0.2038, 0.6847], ["Si", 0.498, 0.8536, 0.9524], ["Si", 0.7932, 0.3059, 0.9487], ["B", 0.7612, 0.8802, 0.945], ["O", 0.9982, 0.3634, 0.7697], ["O", 0.8168, 0.9328, 0.7435], ["N", 0.8178, 0.1979, 0.6336], ["B", 0.1889, 0.0088, 0.7391], ["Si", 0.9863, 0.3292, 0.6467], ["N", 0.1682, 0.5174, 0.9244], ["N", 0.4591, 0.4681, 0.8187], ["Si", 0.6487, 0.0997, 0.7921], ["B", 0.4599, 0.2617, 0.6494], ["B", 0.1849, 0.0944, 0.8643], ["Si", 0.6643, 0.1815, 0.6493], ["O", 0.7232, 0.8366, 0.6347], ["O", 0.8257, 0.189, 0.9673], ["O", 0.2988, 0.063, 0.8744], ["B", 0.1679, 0.2074, 0.712], ["N", 0.6696, 0.525, 0.767], ["B", 0.2181, 0.5205, 0.8949], ["N", 0.616, 0.3127, 0.6353], ["N", 0.99, 0.6122, 0.7608], ["N", 0.0163, 0.7076, 0.6764], ["N", 0.241, 0.8374, 0.6419], ["N", 0.5058, 0.8852, 0.9162], ["N", 0.5138, 0.0329, 0.635], ["Si", 0.8671, 0.8397, 0.649], ["B", 0.4536, 0.5849, 0.6507], ["Si", 0.0904, 0.7782, 0.7802], ["N", 0.5748, 0.6533, 0.9101], ["B", 0.5704, 0.6314, 0.7011], ["Si", 0.6399, 0.4834, 0.6605], ["B", 0.8553, 0.7209, 0.845], ["O", 0.4935, 0.991, 0.967], ["N", 0.1476, 0.395, 0.8749], ["Si", 0.5676, 0.4601, 0.8403], ["Si", 0.7975, 0.9151, 0.8652], ["B", 0.3264, 0.4456, 0.809], ["N", 0.0703, 0.5705, 0.8502], ["B", 0.1556, 0.7353, 0.6668], ["B", 0.7313, 0.7359, 0.9121], ["N", 0.1193, 0.7815, 0.9586], ["B", 0.002, 0.9651, 0.832], ["N", 0.445, 0.233, 0.771], ["N", 0.6479, 0.3159, 0.9618], ["N", 0.5204, 0.5145, 0.6367], ["O", 0.656, 0.0317, 0.8234], ["Si", 0.1542, 0.1619, 0.6493], ["B", 0.0047, 0.6241, 0.8739], ["Si", 0.0451, 0.2219, 0.887], ["B", 0.9155, 0.5832, 0.6575], ["O", 0.8164, 0.8121, 0.8891], ["N", 0.5077, 0.5309, 0.9623], ["O", 0.1572, 0.7551, 0.8099], ["O", 0.7915, 0.4706, 0.6766], ["N", 0.6188, 0.8676, 0.8648], ["Si", 0.5685, 0.0665, 0.9062], ["O", 0.1365, 0.9192, 0.7151], ["B", 0.6028, 0.9838, 0.8511], ["N", 0.1271, 0.3005, 0.6343], ["O", 0.2072, 0.6597, 0.6823], ["O", 0.5012, 0.3952, 0.9203], ["Si", 0.0659, 0.6061, 0.9339], ["N", 0.6085, 0.6839, 0.7319], ["B", 0.5199, 0.5255, 0.9327], ["O", 0.8979, 0.0912, 0.8707], ["N", 0.9853, 0.4948, 0.6391], ["Si", 0.8496, 0.6499, 0.761], ["Si", 0.4531, 0.1329, 0.8526], ["B", 0.1156, 0.9078, 0.9472], ["O", 0.442, 0.8834, 0.676], ["O", 0.4312, 0.4415, 0.7434], ["O", 0.9353, 0.7749, 0.7866], ["O", 0.1811, 0.9697, 0.9206], ["O", 0.7471, 0.0794, 0.7686], ["O", 0.7244, 0.5905, 0.8472], ["Si", 0.9379, 0.4415, 0.749], ["Si", 0.0569, 0.2768, 0.7896], ["O", 0.3386, 0.6423, 0.8836], ["Si", 0.1258, 0.452, 0.8415], ["N", 0.6511, 0.8573, 0.9653], ["O", 0.1288, 0.3098, 0.7195], ["O", 0.6595, 0.5912, 0.688], ["N", 0.3215, 0.1862, 0.6354], ["B", 0.0326, 0.3351, 0.7045], ["N", 0.86, 0.8597, 0.8358], ["N", 0.8292, 0.6506, 0.6385], ["O", 0.0592, 0.9811, 0.9639], ["O", 0.1507, 0.3526, 0.9646], ["O", 0.9798, 0.2658, 0.6788], ["N", 0.0167, 0.9963, 0.6352], ["O", 0.3861, 0.0729, 0.8211], ["N", 0.4586, 0.6219, 0.6825], ["O", 0.0173, 0.3027, 0.8228], ["N", 0.7459, 0.3558, 0.7393], ["B", 0.8499, 0.1388, 0.9262], ["O", 0.8901, 0.8684, 0.6835], ["O", 0.6863, 0.271, 0.7935], ["O", 0.3592, 0.707, 0.9653], ["O", 0.7982, 0.7736, 0.9396], ["O", 0.3536, 0.1951, 0.9641], ["N", 0.2162, 0.1557, 0.7364], ["N", 0.0028, 0.2426, 0.9217], ["O", 0.4876, 0.0049, 0.7784], ["B", 0.0749, 0.6866, 0.8341], ["Si", 0.3748, 0.0611, 0.785], ["Si", 0.7869, 0.3544, 0.703], ["N", 0.9843, 0.721, 0.852], ["B", 0.3949, 0.9224, 0.6511], ["B", 0.845, 0.036, 0.764], ["Si", 0.6293, 0.3428, 0.7674], ["O", 0.9732, 0.1063, 0.7791], ["N", 0.4525, 0.126, 0.9175], ["B", 0.3065, 0.0493, 0.9068], ["Si", 0.3705, 0.7088, 0.6725], ["O", 0.4958, 0.3264, 0.6758], ["N", 0.8626, 0.7397, 0.7301], ["Si", 0.4911, 0.2666, 0.9416], ["Si", 0.9796, 0.8028, 0.7018], ["O", 0.5379, 0.309, 0.8549], ["N", 0.3727, 0.6485, 0.6374], ["N", 0.9656, 0.4142, 0.7134], ["N", 0.9512, 0.4702, 0.9594], ["B", 0.5689, 0.5521, 0.7487], ["N", 0.1344, 0.0668, 0.8358], ["B", 0.1044, 0.3731, 0.9379], ["N", 0.7424, 0.1874, 0.9188], ["N", 0.5451, 0.0579, 0.868], ["Si", 0.5045, 0.7533, 0.893]]}, "definitions": "The barrier for holes is the channel's valence edge less the insulator's, and that for electrons is the insulator's conduction edge less the channel's. By our own rule, the glass's valence edge passes over one filled level for every 20 anions, which in oxides usually puts it 0.2 to 0.7 eV under the highest, and with nitrogen can put it further. Its conduction edge passes over up to as many empty levels that are spread over fewer than ten atoms.", "run_times": ["r²SCAN and HSE06 on the channel's crystal (8 atoms): 8 s on 16 vCPUs (Intel Xeon).", "melt, quench and vibrations of the glass with PET-MAD, 6 runs (134 atoms): 2,692 to 3,942 s each on 4 vCPUs (AMD EPYC).", "r²SCAN relaxation of the glass in the DFT code, 6 runs (134 atoms): 124 to 502 s each on 16 vCPUs (AMD EPYC, Intel Xeon).", "levels of the glass in the DFT code, once with HSE06 and twice with dielectric-dependent PBE0, 6 runs (134 atoms): 276 to 557 s each on 16 vCPUs (AMD EPYC, Intel Xeon).", "melt and quench of the insulator on the channel with PET-MAD, 10 runs (307 atoms): 1,153 to 1,946 s each on 16 vCPUs (AMD EPYC, Intel Xeon).", "r²SCAN relaxation of the stack in the DFT code, 10 runs (403 atoms): 193 to 441 s each on 16 vCPUs (AMD EPYC, Intel Xeon)."]}